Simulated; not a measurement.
{"formula": "SrCl2", "space_group": "Fm-3m", "property": "the electronic and static permittivities, Born charges and optical vibrations at Γ", "method": {"name": "the dielectric response, starting from the crystal as relaxed in r²SCANh", "program": "our DFT code", "run_in": "r²SCANh", "as_run": ["Our DFT code calculated the response to a field and the vibrations at Γ by perturbation theory in r²SCANh, for the relaxed crystal."], "by_quantity": ["birefringence: r²SCANh, of the electrons alone, at long wavelengths; in size", "refractive index: r²SCANh, of the electrons alone, at long wavelengths"], "in_general": "Perturbation theory gives the electronic permittivity and, except in most magnets, the Born charges. Where it can't take the ground state's functional, another stands in. Harmonic vibrations give the ions' part. Against measurements, r²SCAN's electronic permittivity was typically 5% off (HSE06's 2%), at worst 31% high or 66% low, and the top frequency 3%. Across 120 crystals, r²SCAN's static permittivity was typically 4% off below 20, and 21% above. Our DFT code gives the electrons' response and force constants. A repeat uses VASP. Our own scripts take slopes where runs give only forces or Berry phases, impose symmetry and sum rules, find the modes, and apply Gonze and Lee's formulas."}, "notes": ["Our DFT code calculated the response to a field and the vibrations at Γ by perturbation theory in r²SCANh, for the relaxed crystal."], "values": {"electronic_permittivity": 2.7, "static_permittivity": 7.2, "refractive_index": 1.642, "birefringence": 0, "lowest_optical_vibration_at_Γ_in_cm⁻¹": 140, "highest_vibration_at_Γ_without_the_longitudinal_shift_in_cm⁻¹": 183, "highest_vibration_at_Γ_with_the_longitudinal_shift_in_cm⁻¹": 228}, "structure": {"cell": {"a": 6.995}, "sites": [["Sr", "4a", 0, 0, 0], ["Cl", "8c", 0.25, 0.25, 0.25]], "relaxed_in": "r²SCANh", "starting_structure": "a measured one from the Crystallography Open Database"}, "notes_on_the_results": {"notes": ["Electronic permittivity ε∞, with the ions held: 2.70. Well below the gap and above the vibrations, the mean gives a refractive index of 1.642.", "Born charges in e, as means over directions: Sr +2.45, Cl −1.22.", "Static permittivity, with the ions free and the cell held: 7.22. The ions' part comes from the vibration at 140 cm⁻¹, whose kinetic energy is 55% Cl and 45% Sr.", "Optical vibrations at Γ, without the longitudinal shift, in cm⁻¹: 140* (×3), 183 (×3). Those marked * are infrared-active. The lowest one's kinetic energy is 55% Cl and 45% Sr, and the highest one's 100% Cl. With the field that a long polar wave brings, the highest frequency in any direction is 228 cm⁻¹, and that vibration's kinetic energy is 55% Cl and 45% Sr."]}, "run_times": {"this_calculation": ["Our DFT code, r²SCANh DFPT Γ-point phonons with their ground state (3 atoms, 5×5×5 k-mesh): 1.9 min on 16 vCPUs (Intel Xeon).", "Our DFT code, r²SCANh single point (3 atoms, 3×3×3 k-mesh): 12 s on 16 vCPUs (Intel Xeon).", "Our DFT code, r²SCANh DFPT permittivity and Born charges with their ground state (3 atoms, 3×3×3 k-mesh): 5 s on 16 vCPUs (Intel Xeon).", "Together these used 34 vCPU-minutes."]}}